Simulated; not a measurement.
{"material": "amorphous Hf₄₈Al₃₆Si₁₆ oxynitride with 11% N", "family": "amorphous high-κ oxides", "design": {"base": "Hf", "second": "Al", "second_percent": 36, "third": "Si", "third_percent": 16, "fourth": null, "fourth_percent": 0, "nitrogen": 11}, "nominal_atomic_percent": {"Al": 13.21, "Hf": 17.61, "N": 6.96, "O": 56.34, "Si": 5.87}, "method": "One cell of this glass, which learned potentials quenched from the melt and DFT then relaxed. One cell's values scatter about the glass's. Springs kept the hot anions from pairing. So fast a quench leaves more disorder than a real glass has, and the composition may really crystallise or unmix. VASP then calculated the cells in r²SCAN+rVV10 at one k-point, without spin. A cell counts as relaxed if no force is over 0.15 eV/Å. A learned potential proposes how the ions follow a strain or a field, and directions in which it slides are pinned. That can leave one cell's modulus a fifth too high. The moduli are Voigt's averages, an upper bound. Neighbours are counted within 1.32 times the cation's usual distance to its three nearest anions, and their means are over the cations. The mean bond length averages each kind of bond's median. The formation energy is from the elements' crystals and molecules, whose runs had their own cutoff and k-meshes, with no correction. The electrons' responses are plain r²SCAN's. The spectrum is of independent electrons on a finer mesh, with the empty bands raised by HSE06's shift. Tauc's line is fitted where α is 30,000 to 200,000 per cm, and no gap is given where it ends well below the cells' lowest transitions. The index is at 633 nm, from ε∞ in a finite field, with that spectrum's dispersion.", "check_against_measurements": {"summary": "Against measurements on dense films and bulk glasses of oxides and oxynitrides, this method's mean error, and its root-mean-square error in a change, were: density 1% low and 5% (45 cases); Young's modulus 18% low and 21% (29 cases); index 1% high and 3% (34 cases); dielectric constant κ 3% low and 37% (76 cases); Tauc gap 13% low and 23% (31 cases, and 1 with no value). Over amorphous materials of all sorts, they were 1% high and 2% for 50 bond lengths, and 1% high and 13% for 53 coordination numbers. No formation energy or thermal conductivity was compared.", "properties": {"density": {"bar": "met", "least_change_taken_as_resolved": "12%"}, "Young's modulus": {"bar": "missed, with an error in a change of 21% (23% among films), against a bar of 11% and 64% for predicting no change", "least_change_taken_as_resolved": "26%"}, "refractive index": {"bar": "missed, with an error in a change of 4.1% among films, against a bar of 3.5% and 19% for predicting no change", "least_change_taken_as_resolved": "7%"}, "dielectric constant κ": {"bar": "missed, with an error in a change of 37% (45% among films), against a bar of 15% and 90% for predicting no change", "least_change_taken_as_resolved": "57%"}, "Tauc gap": {"bar": "missed, with an error in a change of 23%, against a bar of 9% and 39% for predicting no change", "least_change_taken_as_resolved": "26%"}, "mean bond length": {"bar": "missed, with an error in a change of 2.7% among films, against a bar of 2% and 22% for predicting no change", "least_change_taken_as_resolved": "4%"}, "mean coordination number": {"bar": "missed, with an error in a change of 13% (15% among films), against a bar of 10% and 69% for predicting no change", "least_change_taken_as_resolved": "17%"}}}, "atoms_in_the_cell": {"Al": 13, "Hf": 18, "N": 7, "O": 57, "Si": 6}, "density_g_per_cm3": 6.277, "youngs_modulus_gpa": 155.034, "mean_coordination": 5.108, "mean_bond_length_angstrom": 1.96, "formation_energy_ev_per_atom": -3.195, "bulk_modulus_gpa": 126.69, "shear_modulus_gpa": 59.81, "failures": [], "structure_from_the_learned_potential": {"cubic_cell_side_angstrom": 10.789, "positions_angstrom": {"Al": [[9.523, 6.866, 5.957], [10.135, 3.456, 5.542], [10.228, 4.973, 1.049], [5.11, 10.305, 2.442], [8.619, 10.013, 2.161], [0.794, 5.124, 7.41], [4.737, 0.236, 7.759], [0.595, 10.396, 3.304], [1.877, 1.178, 5.617], [6.736, 1.633, 3.465], [4.388, 2.506, 10.147], [7.205, 2.519, 6.082], [0.233, 6.122, 3.982]], "Hf": [[1.371, 2.97, 3.237], [9.982, 9.078, 10.226], [7.751, 5.018, 3.663], [9.275, 3.418, 9.097], [1.853, 7.381, 1.684], [6.142, 7.174, 6.328], [2.681, 8.579, 4.945], [0.369, 9.849, 6.747], [7.586, 6.573, 8.897], [10.523, 1.707, 0.622], [7.28, 0.724, 0.163], [5.21, 7.403, 3.512], [1.848, 1.918, 8.958], [8.354, 9.916, 5.114], [5.074, 8.592, 9.688], [2.898, 5.051, 9.467], [7.06, 3.863, 0.734], [2.133, 8.166, 8.917]], "N": [[1.496, 10.297, 4.923], [7.344, 4.529, 9.427], [7.055, 0.224, 2.172], [3.684, 6.583, 2.548], [10.772, 2.133, 9.497], [8.552, 2.447, 0.202], [9.634, 9.953, 3.594]], "O": [[3.941, 9.479, 8.272], [5.889, 2.192, 0.153], [1.49, 0.805, 7.284], [0.783, 7.945, 10.737], [6.259, 5.875, 4.695], [9.111, 7.627, 9.365], [4.324, 7.466, 5.522], [3.973, 1.34, 8.91], [10.115, 4.926, 10.096], [2.944, 3.931, 2.569], [5.738, 8.666, 1.812], [0.446, 9.485, 8.726], [4.105, 0.726, 6.156], [7.626, 1.066, 4.953], [5.732, 2.69, 4.959], [6.52, 0.203, 7.506], [1.634, 9.509, 2.013], [6.102, 3.054, 7.346], [1.995, 3.871, 7.977], [1.419, 7.493, 3.839], [8.385, 8.508, 1.183], [2.756, 3.104, 10.427], [10.195, 4.04, 7.235], [0.256, 4.359, 4.211], [5.058, 0.89, 3.594], [9.244, 6.316, 4.278], [4.149, 9.207, 3.641], [8.339, 2.076, 7.625], [6.372, 8.113, 8.164], [0.212, 3.457, 1.584], [0.35, 6.142, 6.013], [3.857, 0.194, 1.394], [6.858, 6.612, 2.434], [1.889, 8.462, 6.86], [9.823, 8.556, 5.932], [3.117, 8.913, 10.789], [0.802, 1.175, 2.495], [8.388, 3.659, 5.192], [3.769, 6.923, 9.267], [1.627, 0.444, 10.681], [9.606, 10.65, 0.823], [8.461, 10.664, 9.36], [6.878, 8.566, 4.967], [7.053, 3.243, 2.751], [6.508, 7.2, 10.605], [8.142, 6.512, 6.918], [0.291, 6.156, 2.111], [5.088, 4.613, 1.083], [8.566, 4.983, 1.678], [0.421, 2.119, 5.13], [2.535, 5.625, 0.578], [1.428, 6.281, 8.578], [4.679, 4.044, 9.228], [5.918, 10.232, 10.259], [5.804, 5.688, 7.655], [9.169, 10.644, 6.876], [2.939, 2.214, 4.61]], "Si": [[6.029, 4.252, 8.342], [3.693, 5.091, 1.737], [6.971, 7.724, 1.273], [8.067, 0.483, 7.911], [4.475, 1.683, 4.889], [2.565, 10.275, 0.81]]}}, "structure_relaxed_by_dft": {"cubic_cell_side_angstrom": 10.785, "positions_angstrom": {"Al": [[9.52, 6.866, 5.947], [10.126, 3.471, 5.532], [10.231, 4.979, 1.038], [5.11, 10.296, 2.452], [8.612, 9.99, 2.163], [0.8, 5.122, 7.401], [4.735, 0.233, 7.768], [0.601, 10.385, 3.296], [1.854, 1.186, 5.608], [6.724, 1.634, 3.472], [4.388, 2.508, 10.162], [7.207, 2.526, 6.075], [0.23, 6.133, 3.964]], "Hf": [[1.358, 2.974, 3.238], [9.99, 9.094, 10.23], [7.751, 5.019, 3.651], [9.277, 3.416, 9.089], [1.858, 7.379, 1.682], [6.132, 7.16, 6.325], [2.679, 8.577, 4.954], [0.371, 9.845, 6.752], [7.595, 6.58, 8.89], [10.525, 1.71, 0.635], [7.29, 0.714, 0.167], [5.203, 7.392, 3.515], [1.857, 1.919, 8.949], [8.353, 9.909, 5.107], [5.069, 8.571, 9.687], [2.896, 5.048, 9.467], [7.062, 3.863, 0.726], [2.119, 8.158, 8.917]], "N": [[1.491, 10.296, 4.922], [7.345, 4.527, 9.42], [7.049, 0.213, 2.19], [3.678, 6.58, 2.538], [10.775, 2.133, 9.499], [8.557, 2.445, 0.194], [9.636, 9.938, 3.593]], "O": [[3.941, 9.474, 8.275], [5.904, 2.184, 0.145], [1.478, 0.819, 7.276], [0.784, 7.945, 10.73], [6.258, 5.875, 4.69], [9.106, 7.668, 9.341], [4.317, 7.457, 5.513], [3.978, 1.337, 8.922], [10.103, 4.944, 10.081], [2.939, 3.928, 2.583], [5.744, 8.657, 1.826], [0.463, 9.501, 8.731], [4.109, 0.722, 6.165], [7.625, 1.072, 4.958], [5.726, 2.696, 4.954], [6.517, 0.198, 7.512], [1.639, 9.508, 2.01], [6.103, 3.042, 7.345], [1.992, 3.863, 7.969], [1.422, 7.491, 3.834], [8.38, 8.49, 1.188], [2.752, 3.107, 10.43], [10.193, 4.046, 7.227], [0.236, 4.369, 4.193], [5.051, 0.882, 3.607], [9.235, 6.326, 4.265], [4.147, 9.199, 3.639], [8.34, 2.079, 7.621], [6.362, 8.098, 8.159], [0.223, 3.467, 1.574], [0.353, 6.138, 6.0], [3.871, 0.196, 1.387], [6.843, 6.58, 2.426], [1.883, 8.455, 6.86], [9.815, 8.558, 5.926], [3.122, 8.901, 0.006], [0.8, 1.174, 2.5], [8.383, 3.669, 5.19], [3.767, 6.913, 9.277], [1.622, 0.44, 10.678], [9.578, 10.652, 0.829], [8.474, 10.671, 9.354], [6.875, 8.566, 4.967], [7.053, 3.239, 2.748], [6.506, 7.187, 10.599], [8.143, 6.513, 6.911], [0.286, 6.162, 2.101], [5.071, 4.59, 1.067], [8.571, 4.975, 1.674], [0.411, 2.133, 5.122], [2.524, 5.62, 0.58], [1.428, 6.274, 8.571], [4.673, 4.033, 9.222], [5.935, 10.207, 10.257], [5.809, 5.68, 7.654], [9.169, 10.642, 6.866], [2.929, 2.216, 4.614]], "Si": [[6.027, 4.244, 8.345], [3.682, 5.082, 1.736], [6.966, 7.705, 1.275], [8.067, 0.483, 7.902], [4.466, 1.685, 4.898], [2.571, 10.272, 0.809]]}}, "run_times": ["melt and quench on the learned potential PET-MAD-S 1.6 (with VASP's single points, to correct its pressure), 6 runs (98 to 103 atoms): 5,700 to 7,317 s each on 4 vCPUs (AMD EPYC).", "r²SCAN+rVV10 relaxation in VASP, 6 runs (98 to 103 atoms): 254 to 579 s each on 16 vCPUs (AMD EPYC, Intel Xeon).", "r²SCAN response to a field in VASP, 4 runs (98 to 101 atoms): 636 to 1,251 s each on 16 vCPUs (AMD EPYC, Intel Xeon).", "r²SCAN+rVV10 force constants in VASP, 4 runs (98 to 101 atoms): 427 to 1,546 s each on 16 vCPUs (AMD EPYC, Intel Xeon).", "r²SCAN+rVV10 elastic constants in VASP, 6 runs (98 to 103 atoms): 684 to 2,695 s each on 16 vCPUs (AMD EPYC, Intel Xeon).", "HSE06 levels in VASP, 4 runs (98 to 101 atoms): 155 to 217 s each on 16 vCPUs (AMD EPYC).", "r²SCAN optical spectrum in VASP, 4 runs (98 to 101 atoms): 558 to 1,059 s each on 16 vCPUs (AMD EPYC, Intel Xeon)."]}